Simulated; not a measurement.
{"formula": "CaHBr", "space_group": "P4/nmm", "property": "phonon spectrum", "method": {"name": "harmonic phonons by finite displacements in r²SCAN+rVV10", "program": "The DFT code for the forces and phonopy 4.13 for the interpolation, with our own scripts for the force constants and sums", "known_error": "In our tests of r²SCAN on insulators without moments, the highest optical frequency at Γ, without any longitudinal shift, was typically 1.3% from the measured one (91 crystals) and the entropy at 298 K 1.2% (62), with nine in ten within about 6 and 4%, but one soft polar mode was 30% too low."}, "notes": ["The force constants are from frozen waves at 12 distinct wavevectors, on a superlattice that is at least 15 Å across.", "The LO–TO splitting is from Born charges and ε∞ found by perturbation theory with r²SCAN.", "The optical frequencies at Γ are without the shift of the longitudinal modes.", "The sums over the modes are given whether or not the crystal survives to each temperature, and leave out anharmonicity and thermal expansion.", "An instability between the calculated wavevectors could be missed, as could a weak one to a uniform strain.", "The Debye temperature is that of a Debye spectrum with the same mean frequency, and can lie far from the usual one, which rests on the sound waves.", "The dispersion's lines are in the reciprocal axes of the conventional cell, and run from Γ up to the wave that doubles the primitive cell. A point with * is interpolated, which is least sure for the lowest branches, and can make a real mode imaginary. At ζ = 0 the longitudinal modes have their shift for that direction.", "The remaining notes are on the crystal's structure and ground state.", "The gap in r²SCAN+rVV10 is typically 20 to 30% too narrow, by our tests."], "values": {"has_imaginary_modes": false, "highest_frequency_cm-1": 1136, "optical_frequencies_at_gamma_cm-1": [85, 85, 101, 135, 144, 144, 185, 185, 227, 832, 832, 927, 994, 994, 1042], "highest_longitudinal_frequency_at_gamma_cm-1": 1136, "frequencies_at_zone_boundary_cm-1": {"Z": [41, 42, 42, 70, 70, 84, 147, 147, 178, 184, 184, 231, 832, 832, 927, 994, 994, 1136], "X": [79, 79, 90, 90, 115, 115, 156, 156, 158, 158, 253, 253, 920, 920, 947, 947, 992, 992], "R": [89, 89, 90, 90, 101, 101, 157, 157, 158, 158, 258, 258, 920, 920, 945, 945, 992, 992], "M": [96, 96, 108, 108, 126, 126, 146, 146, 192, 192, 239, 239, 818, 818, 926, 926, 1069, 1069], "A": [99, 99, 115, 115, 120, 120, 149, 149, 192, 192, 239, 239, 818, 818, 927, 927, 1066, 1066]}, "dispersion_cm-1": {"(ζ, 0, 0)": {"ζ = 0": [0, 0, 0, 85, 85, 101, 135, 144, 185, 185, 185, 227, 832, 927, 961, 994, 994, 1042], "ζ = 1/8*": [29, 32, 54, 86, 88, 97, 134, 145, 183, 192, 198, 222, 840, 927, 965, 989, 992, 1033], "ζ = 1/4": [59, 60, 88, 89, 89, 96, 139, 147, 177, 194, 223, 224, 860, 929, 973, 974, 982, 1015], "ζ = 3/8*": [79, 81, 82, 92, 92, 118, 147, 151, 168, 174, 242, 246, 888, 935, 950, 964, 982, 1003], "ζ = 1/2": [79, 79, 90, 90, 115, 115, 156, 156, 158, 158, 253, 253, 920, 920, 947, 947, 992, 992]}, "(ζ, ζ, 0)": {"ζ = 0": [0, 0, 0, 85, 85, 101, 135, 144, 185, 185, 185, 227, 832, 927, 961, 994, 994, 1042], "ζ = 1/8*": [41, 48, 71, 86, 94, 94, 133, 151, 193, 193, 197, 218, 830, 927, 975, 981, 995, 1027], "ζ = 1/4": [81, 84, 84, 88, 111, 115, 134, 166, 176, 207, 212, 225, 825, 921, 927, 968, 1021, 1034], "ζ = 3/8*": [88, 93, 103, 106, 122, 126, 139, 155, 184, 200, 231, 235, 821, 852, 926, 937, 1055, 1057], "ζ = 1/2": [96, 96, 108, 108, 126, 126, 146, 146, 192, 192, 239, 239, 818, 818, 926, 926, 1069, 1069]}, "(0, 0, ζ)": {"ζ = 0": [0, 0, 0, 85, 85, 101, 144, 144, 177, 185, 185, 227, 832, 832, 927, 994, 994, 1136], "ζ = 1/8*": [14, 14, 14, 84, 84, 99, 144, 144, 177, 185, 185, 228, 832, 832, 927, 994, 994, 1136], "ζ = 1/4*": [26, 26, 26, 79, 79, 94, 146, 146, 178, 185, 185, 229, 832, 832, 927, 994, 994, 1136], "ζ = 3/8*": [37, 37, 37, 73, 73, 87, 147, 147, 178, 185, 185, 230, 832, 832, 927, 994, 994, 1136], "ζ = 1/2": [41, 42, 42, 70, 70, 84, 147, 147, 178, 184, 184, 231, 832, 832, 927, 994, 994, 1136]}}, "density_of_states": {"bin_width_cm-1": 100, "percent_of_modes": [22, 33, 12, 0, 0, 0, 0, 0, 7, 17, 8, 0]}, "mean_frequency_cm-1": 410, "mean_frequency_by_element_cm-1": {"Ca": 181, "H": 945, "Br": 103}, "debye_temperature_of_the_mean_frequency_K": 786, "widest_gap_cm-1": 557, "branch_groups": [{"branches": 6, "range_cm-1": [0, 126], "kinetic_energy_percent": {"Br": 86, "Ca": 14}}, {"branches": 6, "range_cm-1": [133, 261], "kinetic_energy_percent": {"Ca": 85, "Br": 14}}, {"branches": 6, "range_cm-1": [818, 1136], "kinetic_energy_percent": {"H": 99}}], "zero_point_energy_meV_per_atom": 76.2, "vibrational_free_energy_meV_per_atom": {"50 K": 76, "100 K": 73, "200 K": 58, "298 K": 35, "600 K": -69, "1000 K": -258}, "vibrational_entropy_J_per_K_mol_atoms": {"50 K": 3.0, "100 K": 9.3, "200 K": 18.9, "298 K": 25.5, "600 K": 39.5, "1000 K": 51.2}, "isochoric_heat_capacity_J_per_K_mol_atoms": {"50 K": 6.1, "100 K": 11.9, "200 K": 15.6, "298 K": 17.8, "600 K": 21.9, "1000 K": 23.7}, "isochoric_specific_heat_at_298_K_J_per_g_K": 0.441, "mean_on_site_force_constant_N_per_m": {"Ca": 91, "H": 54, "Br": 56}, "rms_displacement_along_one_axis_at_298_K_Å": {"Ca": 0.106, "H": 0.154, "Br": 0.112}, "rms_displacement_along_one_axis_at_0_K_Å": {"Ca": 0.053, "H": 0.136, "Br": 0.048}, "rms_displacement_by_axis_at_298_K_Å": {"Ca": {"c": 0.131, "perpendicular to c": 0.091}, "H": {"c": 0.164, "perpendicular to c": 0.149}, "Br": {"c": 0.123, "perpendicular to c": 0.106}}}, "structure": {"origin_choice": 2, "cell": {"a": 3.834, "c": 7.868}, "sites": [["Ca", "2c", 0.25, 0.25, 0.1638], ["H", "2a", 0.75, 0.25, 0], ["Br", "2c", 0.25, 0.25, 0.6699]], "relaxed_in": "r²SCAN+rVV10", "starting_structure": "a measured one from the Crystallography Open Database"}, "ground_state": {"method": "r²SCAN+rVV10", "program": "dft", "energy_above_hull_meV_per_atom": 0, "magnetic_order": "none"}, "notes_on_the_results": {"notes": ["The zone's boundary is listed only where a wave doubles the cell. The softest mode there has 58% of its kinetic energy on Br and 41% on Ca, and moves the atoms mostly along c."]}, "run_times": {"this_property": ["r²SCAN+rVV10 single point, 20 runs: from 7 s (6 atoms, 128 k-points) to 21 s (12 atoms, 64 k-points) on 4 vCPUs (AMD EPYC), summing to 5.0 min.", "r²SCAN+rVV10 single point, 18 runs (24 atoms, 32 k-points): 8 to 12 s each on 16 vCPUs (AMD EPYC), summing to 3.0 min.", "r²SCAN DFPT permittivity and Born charges with their ground state (6 atoms, 72 k-points, further k-points of its own for the field's response): 12 s on 4 vCPUs (AMD EPYC).", "phonopy, phonon spectrum and thermal properties from given force constants (6 atoms): 2 s on 4 vCPUs (Intel Xeon).", "phonopy, phonon density of states from given force constants (6 atoms): 1 s on 4 vCPUs (Intel Xeon).", "phonopy, phonon dispersion from given force constants (6 atoms): 1 s on 4 vCPUs (Intel Xeon).", "Together these used 68 vCPU-minutes."]}}